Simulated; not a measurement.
{"formula": "BaHo2O4", "space_group": "Pnma", "property": "electric field gradients and quadrupole couplings", "method": {"name": "r²SCAN", "program": "our DFT code", "known_error": "In our tests on 74 crystals, 83 quadrupole couplings of various elements lay typically 10% from the measured ones, and within 25% four times in five, though small ones can be far off."}, "notes": ["The gradients are for atoms at rest. Vzz is the tensor's principal value of largest size. A coupling is the size of eQVzz/h, for the isotope's tabulated quadrupole moment Q (Stone, IAEA, INDC(NDS)-0833, 2021). A site's number counts its element's sites in the structure's order.", "Any hyperfine field from the 4f moments of Ho is left out.", "The remaining notes are on the crystal's structure and ground state.", "Ho is calculated as trivalent, with its 4f electrons held in the core, so their moment and levels are left out. Its PAW file is pslibrary's, regenerated with an added f projector that was set by agreement with VASP.", "The gap in r²SCAN is usually too narrow, but the 4f levels that are left out, above all Pr's and Tb's, can really lie inside a wide gap, and make the real one narrower still."], "caution": "Some of these results are doubtful; see the notes after them.", "structure": {"cell": {"a": 10.371, "b": 3.432, "c": 12.053}, "sites": [["Ba", "4c", 0.2469, 0.25, 0.1492], ["Ho", "4c", 0.0736, 0.25, 0.3891], ["Ho", "4c", 0.0779, 0.25, 0.8913], ["O", "4c", 0.0701, 0.25, 0.5742], ["O", "4c", 0.2905, 0.25, 0.8423], ["O", "4c", 0.385, 0.25, 0.518], ["O", "4c", 0.4813, 0.25, 0.2828]], "relaxed_in": "r²SCAN", "starting_structure": "a calculated one from the Materials Project"}, "values": {"sites": {"Ba": {"Vzz_1e21_V_per_m2": -10.7, "asymmetry": 0.39, "isotope": "137Ba", "quadrupole_coupling_size_MHz": 60.9, "highest_NQR_line_MHz": 31.2}, "Ho1": {"Vzz_1e21_V_per_m2": null}, "Ho2": {"Vzz_1e21_V_per_m2": null}, "O1": {"Vzz_1e21_V_per_m2": -1.23, "asymmetry": 0.3, "Vzz_axis": "along c (towards a neighbouring Ho)", "isotope": "17O", "quadrupole_coupling_size_MHz": 0.763, "highest_NQR_line_MHz": 0.225}, "O2": {"Vzz_1e21_V_per_m2": 1.58, "asymmetry": 0.83, "Vzz_axis": "along c", "isotope": "17O", "quadrupole_coupling_size_MHz": 0.979, "highest_NQR_line_MHz": 0.266}, "O3": {"Vzz_1e21_V_per_m2": -0.32, "asymmetry": 0.75, "Vzz_axis": "at 19° to its shortest bond (to Ho)", "isotope": "17O", "quadrupole_coupling_size_MHz": 0.199, "highest_NQR_line_MHz": 0.055}, "O4": {"Vzz_1e21_V_per_m2": 1.77, "asymmetry": 0.24, "Vzz_axis": "at 88° to its shortest bond (to Ho)", "isotope": "17O", "quadrupole_coupling_size_MHz": 1.09, "highest_NQR_line_MHz": 0.324}}}, "ground_state": {"method": "r²SCAN", "program": "our DFT code", "energy_above_hull_meV_per_atom": 0, "magnetic_order_without_4f_moments": "none"}, "notes_on_the_results": {"notes": ["In 10²¹ V/m², Vzz comes out as +13.1 (asymmetry 0.01) at Ho1 and +9.28 (asymmetry 0.99) at Ho2. That isn't given as a value, since the 4f electrons are frozen as a round shell, which leaves out their own gradient.", "By Löwdin's projections, O1's p orbital along the axis of Vzz holds 1.68 electrons, and the two across it 1.66 each on average; O2's p orbital along the axis of Vzz holds 1.66 electrons, and the two across it 1.67 each on average; O4's p orbital along the axis of Vzz holds 1.65 electrons, and the two across it 1.67 each on average. These counts move charge from anions to cations, so they compare only between sites with like neighbours, and to about 0.03 electron. In our tests an imbalance of under 0.2 electron followed the gradient poorly.", "Where the asymmetry is near 1, Vzz's sign and axis say little.", "The remaining notes are on the crystal's structure and ground state.", "Learned potentials relaxed some other structures of this formula and put them higher, and DFT didn't calculate them, so one may still be lower."]}, "run_times": {"this_property": ["Our DFT code, r²SCAN single point with electric field gradients (28 atoms, 108 k-points): 11 s on 16 vCPUs (AMD EPYC).", "Our DFT code, r²SCAN single point (28 atoms, 108 k-points): 19 s on 16 vCPUs (AMD EPYC).", "Together these used 8.0 vCPU-minutes."]}}